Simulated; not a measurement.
{"formula": "Rb2CmTe3O12", "space_group": "C2/m", "property": "band gap", "method": {"name": "HSE06, without phonons or spin–orbit coupling, but for the values that name the coupling", "program": "dft", "known_error": "We have no test on such magnets, and in our tests on four magnetic dioxides of actinides HSE06 missed the measured gap by 0.3 eV on average."}, "notes": ["Whether the gap is direct is judged in the zone of the magnetic cell, which is twice as large as the crystal's primitive cell and folds its bands.", "That is with the moments along c, and is only an estimate, since a magnet's band edges may be other states in the two methods.", "The remaining notes are on the crystal's structure and ground state.", "Nearly all the compounds of Cm from which the hull is built are copies of like elements' compounds, so a missing competing phase is likelier than usual.", "A partly filled 5f shell has several states in r²SCAN, and a calculation can end in one that is up to 0.1 eV per atom above the lowest, with another gap and another ranking of the magnetic orders. An order of the 5f electrons can distort a crystal far more here than it really does: in our tests it strained a cubic one by 3.5%.", "The ground state's moments on curium are the spins alone, without the orbital moments that spin–orbit coupling brings. The real moments on curium, and their order, may be quite different, or they may vanish.", "r²SCAN puts the filled 5f levels of curium too high and the empty ones too low, so the real gap may be much wider than r²SCAN's, as it was by 1.5 to 2 eV in our tests of three dioxides.", "r²SCAN can choose the wrong magnetic order, or give one to a crystal that really has none."], "caution": "The crystal's structure or ground state is in some doubt; see the notes after the results.", "values": {"band_gap_eV": 1.67, "gap_type": "indirect, but nearly direct", "least_direct_gap_eV": 1.68, "band_gap_with_spin_orbit_eV": 1.59}, "structure": {"cell": {"a": 12.527, "b": 7.304, "c": 7.57, "beta": 123.61}, "sites": [["Rb", "4i", 0.3954, 0, 0.1498], ["Cm", "2a", 0, 0, 0], ["Te", "2c", 0, 0, 0.5], ["Te", "4f", 0.25, 0.25, 0.5], ["O", "4i", 0.0687, 0, 0.7949], ["O", "4i", 0.3107, 0, 0.5271], ["O", "8j", 0.1205, 0.1939, 0.5599], ["O", "8j", 0.1323, 0.2237, 0.2075]], "relaxed_in": "r²SCAN", "starting_structure": "a guess, made by putting other elements into another crystal's structure, with its cell estimated from like compounds, by learned potentials and a fit to DFT's volumes"}, "ground_state": {"method": "r²SCAN", "program": "dft", "energy_above_hull_meV_per_atom": 0, "band_gap_eV": 0.38, "band_gap_with_spin_orbit_eV": 0.31, "magnetic_order": "antiferromagnetic"}, "notes_on_the_results": {"notes": ["The gap with spin–orbit coupling is HSE06's, less the 0.08 eV that the coupling takes from the gap in r²SCAN on this structure.", "The coupling changes the ground state's gap by at most a third, and on average narrows its direct gaps by under a third of the least one, so the bands are taken not to be inverted by it.", "The remaining notes are on the crystal's structure and ground state.", "The crystal's relaxation began in space group R-3m with 18 atoms in the primitive cell, and didn't keep that symmetry.", "The ground state's band edges weren't searched for again with spin–orbit coupling, so its gap with that may be too wide."]}, "run_times": {"this_property": ["HSE06 single point with band energies, 2 runs (36 atoms, 18 k-points, bands at 8 k-points, spin-polarised): 12 to 16 min each on 32 vCPUs (Intel Xeon).", "PBEsol+U single point, 2 runs (36 atoms, 4 k-points, spin-polarised): 27 to 43 s each on 4 vCPUs (Intel Xeon).", "PBEsol+U search for the lowest filling of the orbitals (36 atoms, 4 k-points, spin-polarised, light settings): 30 s on 4 vCPUs (Intel Xeon).", "Together these used 15 vCPU-hours."]}}